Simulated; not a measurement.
{"formula": "Y9AlGe3S21", "space_group": "R3", "property": "Bader charges", "method": {"name": "r²SCAN, with Bader's analysis of the density", "program": "our DFT code", "known_error": "In our tests on over 100 crystals, our DFT code's and VASP's mean charges of an element differed by 0.01 e in the median, and by about 0.3 e at most, in perchlorates, where our DFT code's match a calculation with all the electrons."}, "notes": ["Sites are numbered by element in the order of the structure's list, and are given only where an element's atoms differ by 0.05 e or more.", "A Bader charge is not an oxidation state: in a salt it's usually smaller, and in an alloy it also counts how the atoms share the space.", "Our own script averages the atoms' charges, and gives any maximum of the density on a bond between two like atoms of a non-metal or metalloid to those atoms.", "The remaining notes are on the crystal's structure and ground state.", "The gap in r²SCAN is typically 20 to 30% too narrow, by our tests."], "structure": {"cell": {"a": 16.85, "c": 17.742}, "sites": [["Y", "9b", 0.0236, 0.1847, -0.0007], ["Y", "9b", 0.0224, 0.1948, 0.3426], ["Y", "9b", 0.0265, 0.1949, 0.6667], ["Y", "9b", 0.1611, 0.6864, 0.831], ["Y", "9b", 0.1642, 0.6949, 0.5105], ["Y", "9b", 0.1729, 0.6909, 0.167], ["Al", "3a", 0, 0, 0.2736], ["Al", "3a", 0, 0, 0.7739], ["Ge", "9b", 0.0042, 0.3367, 0.8108], ["Ge", "9b", 0.0002, 0.6621, 0.9774], ["S", "9b", 0.003, 0.6731, 0.4346], ["S", "9b", 0.0027, 0.3309, 0.9346], ["S", "9b", 0.0119, 0.5495, 0.9244], ["S", "9b", 0.0108, 0.1242, 0.2002], ["S", "9b", 0.0121, 0.5568, 0.5898], ["S", "9b", 0.0179, 0.1306, 0.8519], ["S", "9b", 0.0158, 0.1395, 0.5213], ["S", "9b", 0.0248, 0.5621, 0.26], ["S", "9b", 0.126, 0.1115, 0.7012], ["S", "9b", 0.1253, 0.3419, 0.092], ["S", "9b", 0.1251, 0.3528, 0.4254], ["S", "9b", 0.1308, 0.3548, 0.7571], ["S", "9b", 0.1287, 0.1149, 0.3521], ["S", "9b", 0.1392, 0.1233, 0.0194]], "relaxed_in": "r²SCAN", "starting_structure": "a calculated one from the Materials Project"}, "values": {"mean_charges_e": {"Y": 2.06, "Al": 2.36, "Ge": 1.44, "S": -1.2}, "charges_of_unlike_sites_e": {"S1": -1.08, "S2": -1.08, "S3": -1.06, "S4": -1.42, "S5": -1.05, "S6": -1.4, "S7": -1.31, "S8": -1.07, "S9": -1.41, "S10": -1.06, "S11": -1.07, "S12": -1.06, "S13": -1.41, "S14": -1.31}, "mean_basin_volumes_Å3": {"Y": 14.6, "Al": 4.6, "Ge": 11.8, "S": 26.5}}, "ground_state": {"method": "r²SCAN", "program": "our DFT code", "energy_above_hull_meV_per_atom": 0, "magnetic_order": "none"}, "run_times": {"this_property": ["Our DFT code, r²SCAN single point with Bader charges (68 atoms, 54 k-points): 2.3 min on 16 vCPUs (Intel Xeon)."]}}